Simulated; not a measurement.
{"formula": "La2RhAl3", "space_group": "P6_3/mmc", "property": "relaxed structure and formation energy", "method": {"name": "r²SCAN", "program": "dft", "known_error": "On alloys and other crystals with few anions or none in our tests, it missed measured formation enthalpies by 0.05 eV per atom and volumes by 1.5% on average. Its competing phases and elements may have used any of our builds. Put on one zero, their energies agreed within 0.13 meV per atom in nine of ten, but about one magnetic run in fifty ended in another state."}, "notes": ["A learned potential took the relaxation's first steps, and DFT finished it. No distortion of lower symmetry was looked for, except any that an order of spins or orbitals brings, so the crystal may be unstable against one.", "The hull is built from a list of measured and predicted phases of these elements, in the same method. Most of those were relaxed by a learned potential and then loosely by DFT, which in a few left the potential's cell as it was.", "In our tests the cohesive energies of 22 transition metals missed by 0.4 eV per atom on average, and a compound carries its elements' errors in proportion.", "The states at the Fermi level are averaged over about 0.1 eV.", "The formation energy is relative to double hcp La, fcc Rh and fcc Al.", "Our list of phases has no other structure of this formula, so none was compared."], "structure": {"cell": {"a": 5.802, "c": 8.734}, "sites": [["La", "4f", "1/3", "2/3", 0.0584], ["Rh", "2a", 0, 0, 0], ["Al", "6h", 0.8444, 0.6888, 0.25]], "relaxed_in": "r²SCAN", "before_relaxation": {"source": "a calculated one from the Alexandria database", "space_group": "P6_3/mmc", "cell": {"a": 5.794, "c": 8.787}, "sites": [["La", "4f", "1/3", "2/3", 0.0589], ["Rh", "2a", 0, 0, 0], ["Al", "6h", 0.8425, 0.685, 0.25]]}}, "values": {"formation_energy_eV_per_atom": -0.685, "energy_above_hull_meV_per_atom": 28, "cohesive_energy_eV_per_atom": 4.7, "band_gap_eV": 0.0, "states_at_fermi_level_per_eV_per_atom": 0.68, "unenhanced_sommerfeld_coefficient_mJ_per_K2_per_mol_of_atoms": 1.6, "density_g_per_cm3": 6.02, "volume_Å3_per_atom": 21.21, "magnetic_order": "none", "dimensions_of_bonding": 3, "is_polar": false, "nearest_neighbours_Å": {"Rh–Al": 2.69, "La–Al": 3.23}, "neighbours": {"La": "9 Al (3 at 3.23 and 6 at 3.35 Å), 4 La (1 at 3.35 and 3 at 3.50 Å) and 3 Rh at 3.39 Å", "Rh": "6 Al at 2.69 Å and 6 La at 3.39 Å [icosahedron]", "Al": "2 Rh at 2.69 Å, 4 Al (2 at 2.71 and 2 at 3.09 Å) and 6 La (2 at 3.23 and 4 at 3.35 Å) [icosahedron]"}, "lowest_mixture_of_other_formulas": [{"formula": "LaRhAl2", "space_group": "Cmcm", "share_of_atoms": 0.667, "formation_energy_eV_per_atom": -0.837, "structure_is_by_analogy": true}, {"formula": "LaAl", "space_group": "Cmcm", "share_of_atoms": 0.333, "formation_energy_eV_per_atom": -0.466, "structure_is_from": "the Materials Project"}], "energy_above_that_mixture_meV_per_atom": 28}, "notes_on_the_results": {"notes": ["The relaxed crystal is itself among the listed phases, one from Alexandria.", "No lower state came from starting with parallel or opposed spins. The first, coarse run had moments, which died in the relaxation."]}, "run_times": {"relaxation_and_ground_state": ["The learned potential PET-MAD, first guess at the structure, which DFT may not use (12 atoms): 13 s on 4 vCPUs (AMD EPYC).", "r²SCAN single point, 7 runs (12 atoms): from 8 s (144 k-points, light settings) to 19 s (144 k-points, spin-polarised, light settings) on 4 vCPUs (AMD EPYC), summing to 94 s.", "r²SCAN single point, 3 runs (24 atoms, 72 k-points, spin-polarised, light settings): 11 to 14 s each on 16 vCPUs (AMD EPYC), summing to 37 s.", "r²SCAN relaxation, 2 runs (12 atoms, 245 k-points, spin-polarised, 6 steps): 20 to 22 s each on 16 vCPUs (AMD EPYC).", "r²SCAN single point with band energies (12 atoms, 245 k-points, bands at 95 k-points): 10 s on 16 vCPUs (AMD EPYC).", "Together these used 31 vCPU-minutes."]}}